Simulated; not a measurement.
{"formula": "Rb6ScSe4", "space_group": "P6_3mc", "property": "band gap", "method": {"name": "HSE06, without phonons or spin–orbit coupling", "program": "dft", "known_error": "In our tests HSE06 closed several narrow gaps, of up to 0.3 eV, and an optical one of 0.75 eV. A zero can also be false where the real crystal has a lower symmetry."}, "notes": ["The calculation keeps the crystal's symmetry, so it could miss a gap that needs orbitals or charges to order, or atoms to pair."], "values": {"band_gap_eV": 0.0}, "structure": {"cell": {"a": 10.92, "c": 8.157}, "sites": [["Rb", "6c", 0.1343, 0.8657, 0], ["Rb", "6c", 0.4706, 0.5294, 0.308], ["Sc", "2b", "1/3", "2/3", 0.7048], ["Se", "2b", "1/3", "2/3", 0.021], ["Se", "6c", 0.2048, 0.7952, 0.602]], "relaxed_in": "r²SCAN+rVV10", "starting_structure": "a guess, made by putting other elements into another crystal's structure, and relaxing or resizing it with learned potentials"}, "ground_state": {"method": "r²SCAN+rVV10", "program": "dft", "energy_above_hull_meV_per_atom": 0, "band_gap_eV": 0.0, "magnetic_order": "none"}, "notes_on_the_results": {"notes": ["The remaining notes are on the crystal's structure and ground state.", "The ground state's Fermi level lies about 0.8 eV above a gap of about 2.3 eV, with 2 electrons between them for every 22 atoms."]}, "run_times": {"this_property": ["HSE06 single point with band energies (22 atoms, 3×3×3 k-mesh, bands at 6 k-points): 1.7 min on 32 vCPUs (Intel Xeon)."]}}